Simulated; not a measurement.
{"formula": "Li3HoSb2", "space_group": "P-3m1", "property": "Bader charges", "method": {"name": "r²SCAN, with Bader's analysis of the density", "program": "our DFT code", "known_error": "In our tests on ten compounds of lanthanides with 4f in the core, our DFT code's charge on the lanthanide was 0.03 to 0.08 e higher than VASP's, and no other element's differed by more."}, "notes": ["A Bader charge is not an oxidation state: in a salt it's usually smaller, and in an alloy it also counts how the atoms share the space.", "Our own script averages the atoms' charges, and gives any maximum of the density on a bond between two like atoms of a non-metal or metalloid to those atoms.", "Electrons between the atoms, as in an electride, count as an atom's unless the density has a maximum there.", "The values leave out spin–orbit coupling.", "The remaining notes are on the crystal's structure and ground state.", "Ho is calculated as trivalent, with its 4f electrons held in the core, so their moment and levels are left out. Its PAW file is pslibrary's, regenerated with an added f projector that was set by agreement with VASP.", "The ground state's values with spin–orbit coupling are our DFT code's without it, plus the changes that VASP finds in r²SCAN, since our DFT code can't add it with our PAW files that hold 4f electrons in the core."], "caution": "The crystal's structure or ground state is in some doubt; see the notes after the results.", "structure": {"cell": {"a": 4.519, "c": 7.15}, "sites": [["Li", "1a", 0, 0, 0], ["Li", "2d", "1/3", "2/3", 0.1478], ["Ho", "1b", 0, 0, 0.5], ["Sb", "2d", "1/3", "2/3", 0.7469]], "relaxed_in": "r²SCAN", "starting_structure": "a calculated one from the Materials Project"}, "values": {"mean_charges_e": {"Li": 0.86, "Ho": 1.67, "Sb": -2.12}, "mean_basin_volumes_Å3": {"Li": 3.8, "Ho": 18.3, "Sb": 48.4}}, "ground_state": {"method": "r²SCAN", "program": "our DFT code", "energy_above_hull_meV_per_atom": 0, "magnetic_order_without_4f_moments": "none"}, "notes_on_the_results": {"notes": ["The remaining notes are on the crystal's structure and ground state.", "The ground state's bands, in r²SCAN, touch or overlap only slightly, and that functional can close a real gap."]}, "run_times": {"this_property": ["Our DFT code, r²SCAN single point with Bader charges (6 atoms, 847 k-points): 10 s on 4 vCPUs (AMD EPYC)."]}}